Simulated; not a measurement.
{"formula": "Tl3BiCl6", "space_group": "P4_2/m", "property": "Seebeck coefficient against doping and temperature", "of": {"carriers": "holes"}, "method": {"name": "Boltzmann equation at a constant relaxation time, on HSE06's bands with spin–orbit coupling, as our own script fitted them to its levels and r²SCAN's", "program": "The DFT code and BoltzTraP2 26.3.1", "known_error": "In our only tests with gaps over 1 eV in r²SCAN, on three oxides and TiCoSb, whose gaps reach 2.2 eV, it fell short of all 14 measured coefficients, typically by a third. Our checks add no k-points between the lines that a note describes, so a value can occasionally be off by several times what they show, above all where many bands cross near an edge, as in a supercell."}, "notes": ["Each mass is that of one parabolic band with as many holes and the same conductivity or Seebeck coefficient.", "The values without an axis are for grains of all orientations side by side.", "While one sign of carrier conducts, the coefficient depends on how the relaxation time changes with energy, and not on its length. The second set of values has scattering in proportion to the density of states, which in doped crystals missed measurements by more, nearly always falling short, and sometimes had the wrong sign.", "The highest power factor is sought among the dopings of 10¹⁷ to 10²¹ per cm³ that give the coefficient the carriers' own sign, and leave the Fermi level within 0.5 eV of the gap.", "Doping only moves the Fermi level in the static crystal's bands, which is crude at 10²¹ per cm³. Phonon drag and polarons are left out, and whether the crystal can be so doped or so heated isn't calculated.", "The remaining notes are on the crystal's structure and ground state.", "Without spin–orbit coupling, the gap in r²SCAN+rVV10 of a compound of Pb, Bi or Po can be far wider than the real one, as it is in PbTe and Bi₂Te₃.", "With spin–orbit coupling a gap in r²SCAN+rVV10 is usually too narrow, so it needn't be nearer the real one than the gap without."], "structure": {"cell": {"a": 8.875, "c": 7.368}, "sites": [["Tl", "2a", 0, 0, 0], ["Tl", "4j", 0.4166, 0.2327, 0], ["Bi", "2c", 0, 0.5, 0], ["Cl", "4j", 0.2982, 0.5659, 0], ["Cl", "8k", 0.0676, 0.294, 0.2573]], "relaxed_in": "r²SCAN+rVV10", "starting_structure": "a calculated one from the Materials Project"}, "values": {"net_doping_per_cm3": [1e+18, 1e+19, 1e+20, 1e+21], "seebeck_coefficient_microvolt_per_K": {"300 K": [530, 334, 155, 53], "600 K": [635, 438, 246, 91], "900 K": [692, 493, 298, 118]}, "seebeck_coefficient_with_scattering_by_density_of_states_microvolt_per_K": {"300 K": [472, 276, 98, -21], "600 K": [562, 365, 172, 21], "900 K": [622, 424, 229, 60]}, "seebeck_coefficient_by_axis_microvolt_per_K": {"a": {"300 K": [531, 335, 156, 55], "600 K": [637, 439, 248, 91], "900 K": [692, 494, 298, 117]}, "c": {"300 K": [528, 332, 150, 43], "600 K": [628, 431, 239, 89], "900 K": [688, 490, 295, 121]}}, "conductivity_over_relaxation_time_1e18_per_ohm_m_s": {"300 K": [0.034, 0.33, 3.1, 18], "600 K": [0.024, 0.24, 2.3, 15], "900 K": [0.017, 0.17, 1.7, 12]}, "conductivity_over_relaxation_time_by_axis_1e18_per_ohm_m_s": {"a": {"300 K": [0.042, 0.41, 3.8, 23], "600 K": [0.03, 0.3, 2.8, 19], "900 K": [0.022, 0.22, 2.1, 15]}, "c": {"300 K": [0.018, 0.18, 1.6, 8.1], "600 K": [0.012, 0.12, 1.2, 7.0], "900 K": [0.0087, 0.087, 0.83, 5.9]}}, "fermi_level_below_the_valence_band_top_eV": {"300 K": [-0.1, -0.03, 0.04, 0.18], "600 K": [-0.26, -0.14, -0.01, 0.16], "900 K": [-0.45, -0.28, -0.09, 0.12]}, "conductivity_mass_in_electron_masses": {"300 K": [0.83, 0.84, 0.91, 1.6], "600 K": [1.2, 1.2, 1.2, 1.9], "900 K": [1.6, 1.6, 1.7, 2.3]}, "seebeck_mass_in_electron_masses": {"300 K": [1.3, 1.3, 1.4, 1.8], "600 K": [1.5, 1.5, 1.5, 1.6], "900 K": [1.5, 1.5, 1.5, 1.5]}, "highest_power_factor_over_relaxation_time_1e10_W_per_m_K2_s": {"300 K": 7.5, "600 K": 17, "900 K": 21}, "doping_at_that_power_factor_per_cm3": {"300 K": 1e+20, "600 K": 3e+20, "900 K": 4e+20}, "seebeck_coefficient_at_that_power_factor_microvolt_per_K": {"300 K": 140, "600 K": 164, "900 K": 181}, "gap_of_these_bands_eV": 2.86}, "ground_state": {"method": "r²SCAN+rVV10", "program": "dft", "energy_above_hull_meV_per_atom": 11, "magnetic_order": "none"}, "notes_on_the_results": {"notes": ["The bands are r²SCAN's, corrected by a fit to HSE06's own levels at 35 k-points. Near the edges the fit misses a point that is left out of it by about 2 meV, on average.", "The bands have a gap of 2.86 eV, against a gap of 2.46 eV in r²SCAN with spin–orbit coupling.", "Within 0.3 eV of their top, the valence bands have maxima at X (2 valleys), at A (one valley, 0.19 eV lower) and at Γ (one valley, 0.22 eV lower). Valleys with a barrier of under 15 meV between them count as one. Where two bands cross, the interpolation can make the crossing look like a valley.", "The sums count the calculated bands' states within 1.2 eV of the band edges, with BoltzTraP2's limit on the Fermi function's argument (fd._FD_XMAX) set to 60. For the second set, our script finds the mean squared velocity at each energy in bins of 0.005 meV, on up to eight randomly shifted k-meshes.", "BoltzTraP2 interpolated the bands from 370 k-points that symmetry leaves distinct, and misses further points near the edges by about 1 meV. The crystal's lattice planes lie up to 8.9 Å apart, so each k-point near a band edge was put on a line of 12 across the zone, at right angles to those planes. As a check, the sums were repeated with lines of half as many, with other random shifts. That changes the given tables of Seebeck coefficients and conductivities by 1% or less, with a coefficient's size taken as at least 86 μV/K and at most 500."]}, "run_times": {"this_property": ["r²SCAN single point, 2 runs (20 atoms): 13 s (3×3×3 k-mesh) and 20 s (72 k-points) on 4 vCPUs (AMD EPYC).", "r²SCAN single point with band energies (20 atoms, 3×3×3 k-mesh, bands at 31 k-points): 6 s on 16 vCPUs (AMD EPYC).", "r²SCAN single point with band energies (20 atoms, 3×3×3 k-mesh, bands at 9 k-points): 15 s on 4 vCPUs (AMD EPYC).", "r²SCAN+SOC single point with band energies, 6 runs (20 atoms, 3×3×3 k-mesh): from 13 s (bands at 5 k-points) to 4.6 min (bands at 60 k-points) on 16 vCPUs (Intel Xeon), summing to 7.8 min.", "Gaussian-process model of a hybrid's correction to the bands, 3 runs: 1 to 2 s each on 4 vCPUs (AMD EPYC), summing to 5 s.", "HSE06+SOC single point with band energies, 4 runs (20 atoms, 8 k-points, light settings): from 2.0 min (bands at 6 k-points) to 2.6 min (bands at 9 k-points) on 32 vCPUs (Intel Xeon), summing to 9.2 min.", "r²SCAN+SOC single point with band energies, 3 runs (20 atoms, 3×3×3 k-mesh): from 62 s to 5.0 min (both of those: bands at 76 k-points) on 16 vCPUs (Intel Xeon), summing to 9.3 min.", "BoltzTraP2, band interpolation and Boltzmann transport, 2 runs (20 atoms, 11 bands): 6 s (277 irreducible k-points) and 7 s (370 irreducible k-points) on 4 vCPUs (AMD EPYC).", "BoltzTraP2, band interpolation and search for valleys (20 atoms, 11 bands, 149 irreducible k-points): 2 s on 4 vCPUs (AMD EPYC).", "Together these used 9.6 vCPU-hours."]}}